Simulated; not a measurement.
{"subject": "A step of wet etching: the Si–O bond of Si(OH)₃–OH, attacked in water by NH₂O⁻, with 3 further water molecules", "context": "The molecule can be a dissolved product of etching. The etchant is met in alkalis with hydroxylamine. Clusters and etchants are crossed systematically, so this needn't be a workable etch, and one step's rate isn't a film's etch rate.", "cluster_smiles": "O[Si:1](O)(O)[OH:2]", "etchant_smiles": "[O-:3]N", "numbered_atoms": "1 is the centre, 2 leaves it, and 3 or an atom like it attacks. Protons on N, O, S and halogens are free to move, so the names are of the starting forms.", "total_charge": -1, "method": {"search": "A learned potential (OrbMol-v2), with a correction for the solvent that we fitted to DFT, searched at random for the complexes, intermediates and saddles, with protons passing directly or by way of the other molecules. It kept only paths on which the named etchant breaks the named bond, though a water may bind the centre too, and which leave the cluster's other bonds whole. So an attack by another of the molecules, on another bond or on a capping group may be faster. Most of that search ran on a quicker network that we taught to copy the potential, which then refined the lowest. All structures are closed shells, so no path by way of radicals, or of the solid's own electrons and holes, was searched.", "structures_and_vibrations": "B3LYP-D4 in PySCF, in a C-PCM continuum of water with SMD's radii (but at least 2 Å for metals), then converged the lowest candidates, followed each saddle downhill to both its ends by relaxations in short steps, and gave the vibrations, by differences of its forces. Its basis is def2-SVP on H to F, and def2-TZVP on heavier atoms without the main groups' f functions, with diffuse functions on N, chalcogens and halogens. Every structure, vibration and energy here is from DFT or beyond. ", "energies": "Final energies are single points by PySCF, in the def2-TZVPD basis with density fitting, in SMD's continuum of water at 25 °C, with SMD18's radii for Br and I and at least 2 Å for each metal. Elements past Kr have def2's scalar-relativistic core potentials, and there is no other relativity, no spin–orbit coupling and no counterpoise correction. The second continuum is C-PCM, with 1.2 times the van der Waals radii (1.32 Å for H, and at least 2.4 Å for metals) and no surface tensions. The values in a vacuum are on the same structures. There most ions with two or more negative charges don't bind their last electrons, which only the basis holds in. CCSD(T) is a composite estimate of its basis limit in a vacuum, with ωB97M-V's solvation energy added: Hartree–Fock in quadruple zeta, MP2's correlation extrapolated from triple and quadruple zeta (both by PySCF), and Psi4's DLPNO-CCSD(T) less its local MP2 in triple zeta, with its normal cut-offs, but for a tight one on pairs and looser ones on triples. The bases are jun-cc-pV(n+d)Z for H, B to F and Al to Cl, cc-pwCVnZ for the d block, and aug-cc-pwCVnZ less its highest diffuse shell for the heavier p block, with core potentials from Cu on. The d block's outer cores and the heavier p block's d shells are correlated, and other cores are frozen. On 14 small reactions of ours, the local approximation was 0.014 eV (0.6% of their mean size) from canonical CCSD(T) on average, and at most 0.04 eV (3%), and bound every complex a little too weakly.", "charges_and_bond_orders": "Charges, Wiberg's bond orders (both in intrinsic atomic orbitals) and frontier levels are ωB97M-V's in SMD. Atoms are numbered by their lines in that point's own structure, and angles are in degrees.", "free_energies": "A free energy adds to each method's energy the zero-point and thermal terms of a rigid rotor and harmonic oscillator, with Grimme's free-rotor entropy for soft modes, at 1 mol/L. Each state is the lowest arrangement that was found for it, with no symmetry number or entropy of conformers, so values are for one bond. Changes of conformer and of hydrogen bonds, the moves of protons away from an intermediate's centre or within the reactants' and products' complexes, and a metal's uptake of water are all taken to be fast.", "barriers_and_rates": "The barrier is the largest rise in free energy along the path, from the separate reactants, their complex, or any intermediate that is reached before that rise's top. B3LYP-D4, with estimated thermal terms, judges which minima off the path are so reached. But where such a minimum seemed deep enough to raise the barrier, and its way in lay within about 30 kJ/mol of that top, ωB97M-V at 25 °C settles it for all methods. Every method's barrier is along the path that is lowest by ωB97M-V, which needn't be its own lowest. Rates are Eyring's, with no tunnelling or recrossing. The continuum is that of pure water at 25 °C at every temperature, which is a rough stand-in for a hot or concentrated bath, and its own entropy is counted in the energy. Bringing molecules together costs a gas's entropy here, so a barrier from the separate reactants probably grows too fast with temperature, by roughly 15 kJ/mol in 100 K, and these rates give no reliable activation energy."}, "known_errors": "These calculations missed their check against measurements, in every method. On 31 measured rates of molecules in water, ωB97M-V's barriers are 13 kJ/mol (17%) off on average, which is over a hundredfold in rate. It orders 49 of 53 clearly different pairs of molecules' rates rightly, but its differences are about as far off as the measured ones are large. Against 19 etch rates of Si, Ge and their compounds, each taken as one site's barrier, it's 27 kJ/mol (30%) off, and orders only 16 of 21 clear pairs rightly, so it doesn't predict selectivities. Its 22 activation energies are 30 kJ/mol (51%) too low on average. No molecule tested an oxidation, fluoride's attack on Si, or any bond of Si or Ge but Si–O, and nothing tested HfO₂, ZrO₂, a low-k film or any III–V compound but AlN. For Si–O bonds, ωB97M-V's barriers are 13 kJ/mol (19%) too high on average for four methylsiloxanes with H₃O⁺ and OH⁻, but 30 (30%) too low against six etch rates of silica. In our own tests, three new searches in place of the one, with an earlier and less thorough way of following them up, moved 102 barriers by 4 kJ/mol (6%) on average, 13 of them by over 10, and by at most 26. Converging and vibrating the structures again in a triple-zeta basis on every atom moved 21 smaller cases' barriers by 1.2 kJ/mol (1.4%) on average, and by at most 4. The forces leave out the grid's response. Adding it, on a finer grid, moved 34 structures' free energies by 0.3 kJ/mol on average (0.4% of a typical barrier), and by at most 3.", "separate_reactants": {"about": "The zero of every level is the cluster alone at 1 mol/L, and the etchant together with its waters at 1 mol/L, each in the continuum. The etchant's waters are arranged as in a further search, for forms with fewer hydrogen bonds, whose softer vibrations lower the free energy. ", "cluster": {"centre": "Si2", "centre's_charge": 1.97, "centre's_neighbours": [{"atoms": "Si2–O5", "group": "OH, which leaves", "length_ang": 1.635, "bond_order": 0.75, "charge": -0.92, "hydrogen_bonds_accepted": 0}, {"atoms": "Si2–O1", "group": "OH", "length_ang": 1.635, "bond_order": 0.75, "charge": -0.92, "hydrogen_bonds_accepted": 0, "angle_from_the_leaving_atom": 114}, {"atoms": "Si2–O3", "group": "OH", "length_ang": 1.635, "bond_order": 0.75, "charge": -0.92, "hydrogen_bonds_accepted": 0, "angle_from_the_leaving_atom": 101}, {"atoms": "Si2–O4", "group": "OH", "length_ang": 1.635, "bond_order": 0.75, "charge": -0.92, "hydrogen_bonds_accepted": 0, "angle_from_the_leaving_atom": 114}], "highest_filled_eV": -11.397, "lowest_empty_eV": 0.559}, "etchant_with_its_waters": {"molecules": "H₂NO⁻ + 3 H₂O", "highest_filled_eV": -8.154, "imaginary_modes_counted_as_real_per_cm": ["20i"]}}, "mechanism": "associative: the centre takes a new group, and the bond breaks afterwards", "lowest_path_found": [{"point": "the reactants' complex", "molecules": "SiH₃O₄⁻ + H₃NO + 3 H₂O", "free_energy_at_25_C_kJ_per_mol": {"ωB97M-V": -21.8, "PBE0-D3(BJ)": -26.9, "r²SCAN-D4": -26.4, "LC-ωPBE-D3(BJ)": -20.3, "CCSD(T)": -21.2, "ωB97M-V in C-PCM": -28.7}, "energy_without_thermal_terms_by_ωB97M-V_kJ_per_mol": -93.8, "centre": "Si2", "centre's_charge": 1.88, "centre's_neighbours": [{"atoms": "Si2–O5", "group": "OH, which leaves", "length_ang": 1.649, "bond_order": 0.73, "charge": -0.97, "hydrogen_bonds_accepted": 0}, {"atoms": "Si2–O1", "group": "OH", "length_ang": 1.664, "bond_order": 0.69, "charge": -0.94, "hydrogen_bonds_accepted": 0, "angle_from_the_leaving_atom": 104}, {"atoms": "Si2–O3", "group": "O", "length_ang": 1.6, "bond_order": 0.89, "charge": -1.04, "hydrogen_bonds_accepted": 3, "angle_from_the_leaving_atom": 111}, {"atoms": "Si2–O4", "group": "OH", "length_ang": 1.652, "bond_order": 0.73, "charge": -0.95, "hydrogen_bonds_accepted": 0, "angle_from_the_leaving_atom": 109}], "imaginary_modes_counted_as_real_per_cm": ["75i"]}, {"point": "saddle 1", "what": "Between the two ends of its descents, Si2–O6 forms.", "unstable_mode_per_cm": "169i", "that_mode_mostly_changes": ["Si2–O6"], "free_energy_at_25_C_kJ_per_mol": {"ωB97M-V": 22.6, "PBE0-D3(BJ)": 23.5, "r²SCAN-D4": 18.7, "LC-ωPBE-D3(BJ)": 26.7, "CCSD(T)": 25.2, "ωB97M-V in C-PCM": 20.1}, "energy_without_thermal_terms_by_ωB97M-V_kJ_per_mol": -52.4, "centre": "Si2", "centre's_charge": 1.87, "centre's_neighbours": [{"atoms": "Si2–O5", "group": "OH, which leaves", "length_ang": 1.706, "bond_order": 0.61, "charge": -0.91, "hydrogen_bonds_accepted": 1}, {"atoms": "Si2–O1", "group": "OH", "length_ang": 1.648, "bond_order": 0.75, "charge": -0.96, "hydrogen_bonds_accepted": 0, "angle_from_the_leaving_atom": 98}, {"atoms": "Si2–O3", "group": "OH", "length_ang": 1.659, "bond_order": 0.72, "charge": -0.93, "hydrogen_bonds_accepted": 0, "angle_from_the_leaving_atom": 97}, {"atoms": "Si2–O4", "group": "OH", "length_ang": 1.655, "bond_order": 0.72, "charge": -0.93, "hydrogen_bonds_accepted": 0, "angle_from_the_leaving_atom": 94}, {"atoms": "Si2–O6", "group": "O(N)", "length_ang": 2.283, "bond_order": 0.25, "charge": -0.62, "hydrogen_bonds_accepted": 2, "angle_from_the_leaving_atom": 178}]}, {"point": "intermediate 1", "what": "an adduct", "molecules": "SiH₆NO₅⁻ + 3 H₂O", "free_energy_at_25_C_kJ_per_mol": {"ωB97M-V": 11.7, "PBE0-D3(BJ)": 18.0, "r²SCAN-D4": 14.0, "LC-ωPBE-D3(BJ)": 18.5, "CCSD(T)": 12.4, "ωB97M-V in C-PCM": 11.6}, "energy_without_thermal_terms_by_ωB97M-V_kJ_per_mol": -77.7, "centre": "Si2", "centre's_charge": 1.85, "centre's_neighbours": [{"atoms": "Si2–O5", "group": "OH, which leaves", "length_ang": 1.743, "bond_order": 0.59, "charge": -0.97, "hydrogen_bonds_accepted": 0}, {"atoms": "Si2–O1", "group": "OH", "length_ang": 1.706, "bond_order": 0.64, "charge": -0.9, "hydrogen_bonds_accepted": 1, "angle_from_the_leaving_atom": 95}, {"atoms": "Si2–O3", "group": "OH", "length_ang": 1.684, "bond_order": 0.7, "charge": -0.95, "hydrogen_bonds_accepted": 0, "angle_from_the_leaving_atom": 92}, {"atoms": "Si2–O4", "group": "OH", "length_ang": 1.702, "bond_order": 0.64, "charge": -0.89, "hydrogen_bonds_accepted": 1, "angle_from_the_leaving_atom": 88}, {"atoms": "Si2–O6", "group": "O(N)", "length_ang": 1.824, "bond_order": 0.49, "charge": -0.65, "hydrogen_bonds_accepted": 1, "angle_from_the_leaving_atom": 173}]}, {"point": "saddle 2", "what": "Between the two ends of its descents, Si2–O5 breaks.", "unstable_mode_per_cm": "158i", "that_mode_mostly_changes": ["Si2–O5"], "free_energy_at_25_C_kJ_per_mol": {"ωB97M-V": 48.3, "PBE0-D3(BJ)": 54.6, "r²SCAN-D4": 46.5, "LC-ωPBE-D3(BJ)": 58.1, "CCSD(T)": 53.7, "ωB97M-V in C-PCM": 41.4}, "energy_without_thermal_terms_by_ωB97M-V_kJ_per_mol": -28.2, "centre": "Si2", "centre's_charge": 1.89, "centre's_neighbours": [{"atoms": "Si2–O5", "group": "OH, which leaves", "length_ang": 2.431, "bond_order": 0.19, "charge": -0.91, "hydrogen_bonds_accepted": 2}, {"atoms": "Si2–O1", "group": "OH", "length_ang": 1.655, "bond_order": 0.72, "charge": -0.92, "hydrogen_bonds_accepted": 0, "angle_from_the_leaving_atom": 80}, {"atoms": "Si2–O3", "group": "OH", "length_ang": 1.656, "bond_order": 0.72, "charge": -0.92, "hydrogen_bonds_accepted": 0, "angle_from_the_leaving_atom": 79}, {"atoms": "Si2–O4", "group": "OH", "length_ang": 1.636, "bond_order": 0.76, "charge": -0.93, "hydrogen_bonds_accepted": 0, "angle_from_the_leaving_atom": 84}, {"atoms": "Si2–O6", "group": "O(N)", "length_ang": 1.689, "bond_order": 0.62, "charge": -0.69, "hydrogen_bonds_accepted": 0, "angle_from_the_leaving_atom": 173}]}, {"point": "the products' complex", "molecules": "SiH₄NO₄⁻ + 4 H₂O", "free_energy_at_25_C_kJ_per_mol": {"ωB97M-V": -1.1, "PBE0-D3(BJ)": -3.7, "r²SCAN-D4": -5.7, "LC-ωPBE-D3(BJ)": 4.6, "CCSD(T)": 0.4, "ωB97M-V in C-PCM": -7.1}, "energy_without_thermal_terms_by_ωB97M-V_kJ_per_mol": -81.0, "centre": "Si2", "centre's_charge": 1.87, "centre's_neighbours": [{"atoms": "Si2–O5", "group": "OH₂, which leaves", "length_ang": 3.711, "bond_order": 0, "charge": -0.8, "hydrogen_bonds_accepted": 1}, {"atoms": "Si2–O1", "group": "OH", "length_ang": 1.656, "bond_order": 0.72, "charge": -0.94, "hydrogen_bonds_accepted": 0}, {"atoms": "Si2–O3", "group": "O", "length_ang": 1.586, "bond_order": 0.96, "charge": -1.09, "hydrogen_bonds_accepted": 2}, {"atoms": "Si2–O4", "group": "OH", "length_ang": 1.641, "bond_order": 0.74, "charge": -0.95, "hydrogen_bonds_accepted": 0}, {"atoms": "Si2–O6", "group": "O(N)", "length_ang": 1.696, "bond_order": 0.61, "charge": -0.68, "hydrogen_bonds_accepted": 0}]}], "barrier": {"at_25_C_kJ_per_mol": {"ωB97M-V": 70.2, "PBE0-D3(BJ)": 81.5, "r²SCAN-D4": 72.9, "LC-ωPBE-D3(BJ)": 78.5, "CCSD(T)": 74.9, "ωB97M-V in C-PCM": 70.1}, "range_over_the_methods_kJ_per_mol": 11.4, "that_range_as_percent_of_ωB97M-V's_barrier": 16, "by_ωB97M-V_it_runs": "from the reactants' complex to saddle 2", "its_parts_by_ωB97M-V_kJ_per_mol": {"energy_in_a_vacuum": 50.7, "the_continuum": 14.9, "zero_point_energy": -2.6, "thermal_enthalpy": -3.5, "minus_T_times_entropy": 10.6}, "the_same_rise_by_the_structures'_B3LYP-D4_kJ_per_mol": 91.4}, "rates": [{"celsius": 25, "barrier_by_ωB97M-V_kJ_per_mol": 70.2, "log10_of_the_rate_per_second_with_1_mol_per_L_of_etchant": {"ωB97M-V": 0.5, "PBE0-D3(BJ)": -1.5, "r²SCAN-D4": 0.0, "LC-ωPBE-D3(BJ)": -1.0, "CCSD(T)": -0.3, "ωB97M-V in C-PCM": 0.5}, "log10_of_the_dilute_rate_constant_from_the_separate_reactants_by_ωB97M-V_L_per_mol_s": 4.3}, {"celsius": 80, "barrier_by_ωB97M-V_kJ_per_mol": 71.5, "log10_of_the_rate_per_second_with_1_mol_per_L_of_etchant": {"ωB97M-V": 2.3, "PBE0-D3(BJ)": 0.6, "r²SCAN-D4": 1.9, "LC-ωPBE-D3(BJ)": 1.1, "CCSD(T)": 1.6, "ωB97M-V in C-PCM": 2.3}}], "net_reaction": {"about": "That bond's reaction with the neutral reagent, between separate molecules in the continuum with no explicit water, each at 1 mol/L but for water, which is pure. Against eight measured equilibria, ωB97M-V's net reactions are 28 kJ/mol (109%) too favourable for the four in which HF replaces a borate's OH, and 6 (47%) off on average for the rest.", "smiles": "NO + O[Si](O)(O)O >> NO[Si](O)(O)O + O", "free_energy_at_25_C_kJ_per_mol": {"ωB97M-V": 14.0, "PBE0-D3(BJ)": 15.6, "r²SCAN-D4": 13.9, "LC-ωPBE-D3(BJ)": 15.7, "CCSD(T)": 12.8, "ωB97M-V in C-PCM": 16.9}, "energy_without_thermal_terms_by_ωB97M-V_kJ_per_mol": 3.4}, "other_saddles_or_held_points": {"about": "These are the structures' own B3LYP-D4 energies, with no thermal terms, above the reactants' complex. None is on the paths above.", "list": [{"between": ["the reactants' complex", "an adduct"], "is_a_saddle": true, "energy_kJ_per_mol": 77.2, "changing_bonds_ang": ["Si–O 2.25"]}, {"between": ["the products' complex", "an adduct"], "is_a_saddle": true, "energy_kJ_per_mol": 95.8, "changing_bonds_ang": ["Si–O 2.17", "O–H 1.57"]}, {"between": ["intermediate 1", "an adduct"], "is_a_saddle": true, "energy_kJ_per_mol": 99.5, "changing_bonds_ang": ["O–H 1.04", "O–H 1.22", "O–H 1.50", "O–H 1.21"]}, {"between": ["the products' complex", "an adduct"], "is_a_saddle": true, "energy_kJ_per_mol": 110.5, "changing_bonds_ang": ["Si–O 1.98", "O–H 1.27", "N–H 1.22"]}]}, "starts_in_the_search": 8933, "series": ["Si–OH, with OH or OSiH₃ on the centre, in which what changes is the number of OSiH₃ groups on the centre", "Si–OH, with OH or F on the centre, in which what changes is the number of F groups on the centre", "Si(OH)₃ bound to a precursor's leftover group, in which what changes is the group that leaves", "Si–OH, with OH or CH₃ on the centre, in which what changes is the number of CH₃ groups on the centre", "Si(OH)₃–OH with each etchant"], "structures_ang": {"the separate cluster": ["O -0.570 -1.533 0.011", "Si 0.000 -0.001 0.001", "O -1.111 1.107 -0.460", "O 1.263 -0.134 -1.029", "O 0.416 0.558 1.480", "H -1.345 -1.737 0.555", "H -1.536 1.007 -1.324", "H 1.793 0.654 -1.218", "H 1.091 0.079 1.984"], "the reactants' complex": ["O 1.935 0.100 2.157", "Si 0.971 -0.493 0.937", "O -0.128 0.550 0.424", "O 0.324 -1.877 1.565", "O 2.034 -0.883 -0.262", "O 0.358 1.559 -1.945", "N 1.465 0.770 -2.382", "O -2.552 -0.251 -0.181", "O -1.868 -2.849 0.215", "O -0.640 2.718 1.867", "H 1.487 0.330 2.984", "H 0.149 1.202 -1.024", "H -0.433 -2.278 1.073", "H 0.201 3.193 1.940", "H 2.200 1.432 -2.650", "H 1.168 0.311 -3.249", "H -2.206 -1.946 -0.025", "H -1.624 0.081 0.041", "H -1.628 -3.262 -0.628", "H 1.915 -0.326 -1.089", "H -2.705 0.017 -1.099", "H -0.423 1.901 1.330"], "saddle 1": ["O -1.509 0.208 -1.248", "Si -0.549 -0.824 -0.394", "O 0.767 -1.491 -1.152", "O -0.528 -0.773 1.261", "O -1.553 -2.202 -0.444", "O 0.767 1.036 -0.244", "N 0.172 2.146 -0.912", "O -3.688 -2.246 1.274", "O 1.042 1.418 2.294", "O 2.987 0.358 -1.381", "H -1.088 1.120 -1.311", "H 1.549 -0.923 -1.294", "H -0.018 -0.061 1.690", "H -1.823 -2.476 -1.332", "H 0.847 2.492 -1.603", "H 0.061 2.900 -0.225", "H -3.348 -1.861 2.095", "H -2.916 -2.227 0.657", "H 1.925 1.131 2.569", "H 1.047 1.368 1.283", "H 3.657 0.174 -0.707", "H 2.196 0.734 -0.876"], "intermediate 1": ["O -1.058 0.792 -0.662", "Si 0.322 -0.051 -1.205", "O 1.145 0.668 -2.487", "O 0.771 -1.428 -0.311", "O -0.551 -1.116 -2.273", "O 1.334 0.875 -0.003", "N 1.701 2.200 -0.389", "O 0.684 0.687 2.628", "O -1.233 -2.737 1.021", "O -1.934 -0.133 1.841", "H -1.847 0.553 -1.170", "H 1.608 1.461 -2.137", "H 1.375 -1.217 0.416", "H -0.775 -0.699 -3.115", "H 1.009 2.835 0.024", "H 2.581 2.391 0.098", "H 0.966 0.773 1.681", "H -0.246 0.389 2.543", "H -1.858 -3.104 0.378", "H -0.515 -2.332 0.474", "H -1.802 -1.090 1.661", "H -1.677 0.283 0.986"], "saddle 2": ["O -0.807 0.771 -2.115", "Si 0.417 0.878 -1.006", "O 0.396 2.122 0.085", "O 1.121 -0.518 -0.524", "O -1.414 0.177 0.431", "O 1.550 1.462 -2.116", "N 2.863 1.713 -1.581", "O -0.596 -0.221 2.856", "O -2.078 -2.276 -0.055", "O 0.320 -2.388 1.367", "H -1.607 0.409 -1.702", "H -0.228 1.937 0.804", "H 0.749 -1.104 0.174", "H -2.156 0.799 0.399", "H 3.488 1.141 -2.157", "H 3.067 2.681 -1.846", "H -0.940 0.008 1.922", "H 0.113 0.415 3.030", "H -1.924 -2.438 -0.998", "H -1.877 -1.283 0.084", "H 0.072 -1.726 2.052", "H -0.528 -2.556 0.895"], "the products' complex": ["O -0.103 -0.974 2.160", "Si 0.447 -0.676 0.627", "O 0.238 0.819 0.141", "O 1.992 -1.226 0.653", "O 3.566 -0.190 -1.324", "O -0.322 -1.775 -0.411", "N -1.743 -1.576 -0.538", "O -2.822 -0.286 1.748", "O 1.724 1.757 -1.776", "O -1.791 2.216 1.020", "H -1.053 -0.755 2.277", "H -0.978 1.711 0.692", "H 2.596 -0.892 -0.058", "H 3.624 -0.786 -2.086", "H 2.946 0.534 -1.607", "H -1.878 -1.109 -1.441", "H -2.574 -0.746 0.903", "H -2.604 0.657 1.568", "H 1.103 1.405 -1.054", "H 1.231 1.670 -2.605", "H -2.120 -2.521 -0.658", "H -1.478 2.744 1.769"]}, "run_times": ["search by a learned potential (OrbMol-v2) plus a model of solvation, 3 runs (11 to 22 atoms): 87 to 1,101 s each on 16 vCPUs (AMD EPYC).", "convergence of saddles, with the descents to their ends, by B3LYP-D4 in C-PCM water, in PySCF, 6 runs (22 atoms): 320 to 600 s each on 8 vCPUs (AMD EPYC, Intel Xeon).", "relaxation of the lowest candidates by B3LYP-D4 in C-PCM water, in PySCF, 4 runs (22 atoms): 88 to 300 s each on 8 vCPUs (AMD EPYC, Intel Xeon).", "vibrations by B3LYP-D4 in C-PCM water, in PySCF, 5 runs (22 atoms): 375 to 449 s each on 16 vCPUs (AMD EPYC).", "def2-TZVPD single points in PySCF, in four functionals in SMD water, and in ωB97M-V also in C-PCM and a vacuum, 15 runs (3 to 22 atoms): 18 to 586 s each on 4 vCPUs (AMD EPYC, Intel Xeon).", "search by a learned potential (OrbMol-v2) plus a model of solvation, 3 runs (3 to 9 atoms): 10 to 208 s each on 4 vCPUs (AMD EPYC).", "relaxation of the lowest candidates by B3LYP-D4 in C-PCM water, in PySCF, 5 runs (3 to 13 atoms): 17 to 147 s each on 4 vCPUs (AMD EPYC).", "vibrations by B3LYP-D4 in C-PCM water, in PySCF, 5 runs (3 to 13 atoms): 7 to 181 s each on 4 vCPUs (AMD EPYC)."]}